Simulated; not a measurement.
{"formula": "Ni5Ir", "space_group": "Cmmm", "property": "relaxed structure and formation energy", "method": {"name": "r²SCAN", "program": "dft", "known_error": "On magnetic metals in our tests, it missed measured formation enthalpies by 0.08 eV per atom and volumes by 2% on average. Its competing phases and elements may have used one too. Put on one zero, their energies agreed within 0.13 meV per atom in nine of ten, but about one magnetic run in fifty ended in another state."}, "notes": ["A learned potential took the relaxation's first steps, and DFT finished it. No distortion of lower symmetry was looked for, except any that an order of spins or orbitals brings, so the crystal may be unstable against one.", "The values with spin–orbit coupling rest on a further run, with no atom moved and the spins started along c. All the others leave it out.", "The hull is built from a list of measured and predicted phases of these elements, in the same method. Most of those were relaxed by a learned potential and then loosely by DFT, which in a few left the potential's cell as it was.", "In our tests the cohesive energies of 22 transition metals missed by 0.4 eV per atom on average, and a compound carries its elements' errors in proportion.", "The states at the Fermi level are averaged over about 0.1 eV.", "A label such as Ni1 counts that element's sites, in the structure's order.", "The formation energy is relative to ferromagnetic fcc Ni and fcc Ir.", "The magnetic orders were compared without spin–orbit coupling, which is strong on Ir, and can change which is lowest.", "r²SCAN can give a metal moments that are too large, or that the real one lacks, and can choose the wrong order."], "structure": {"cell": {"a": 3.575, "b": 10.652, "c": 3.554}, "sites": [["Ni", "2a", 0, 0, 0], ["Ni", "4i", 0, 0.3295, 0], ["Ni", "4j", 0, 0.1679, 0.5], ["Ir", "2c", 0.5, 0, 0.5]], "relaxed_in": "r²SCAN", "before_relaxation": {"source": "a calculated one from the Alexandria database", "space_group": "Cmmm", "cell": {"a": 3.597, "b": 10.74, "c": 3.606}, "sites": [["Ni", "2a", 0, 0, 0], ["Ni", "4i", 0, 0.3303, 0], ["Ni", "4j", 0, 0.1678, 0.5], ["Ir", "2c", 0.5, 0, 0.5]]}}, "values": {"formation_energy_eV_per_atom": 0.016, "energy_above_hull_meV_per_atom": 23, "cohesive_energy_eV_per_atom": 5.05, "band_gap_eV": 0.0, "states_at_fermi_level_per_eV_per_atom": 1.14, "unenhanced_sommerfeld_coefficient_mJ_per_K2_per_mol_of_atoms": 2.7, "density_g_per_cm3": 11.92, "volume_Å3_per_atom": 11.28, "magnetic_order": "ferromagnetic", "kind_of_order_is_decided_in_this_method": true, "net_moment_μB_per_formula_unit": 4.72, "formation_energy_with_spin_orbit_eV_per_atom": 0.011, "band_gap_with_spin_orbit_eV": 0.0, "states_at_fermi_level_with_spin_orbit_per_eV_per_atom": 1.15, "dimensions_of_bonding": 3, "is_polar": false, "nearest_neighbours_Å": {"Ni–Ni": 2.46, "Ni–Ir": 2.52}, "neighbours": {"Ni1": "4 Ir at 2.52 Å and 8 Ni (4 at 2.52 and 4 at 2.55 Å) [cuboctahedron]", "Ni2": "10 Ni at 2.46 to 2.55 Å and 2 Ir at 2.54 Å [cuboctahedron]", "Ni3": "10 Ni (2 at 2.47, 2 at 2.50 and 6 at 2.52 Å) and 2 Ir at 2.53 Å [cuboctahedron]", "Ir": "12 Ni (4 at 2.52, 4 at 2.53 and 4 at 2.54 Å) [cuboctahedron]"}, "shortest_distances_of_other_pairs_Å": {"Ir–Ir": 3.55}, "lowest_mixture_of_other_formulas": [{"formula": "Ni", "share_of_atoms": 0.667}, {"formula": "NiIr", "space_group": "I4_1/amd", "share_of_atoms": 0.333, "formation_energy_eV_per_atom": -0.021, "structure_is_from": "Alexandria"}], "energy_above_that_mixture_meV_per_atom": 23}, "notes_on_the_results": {"notes": ["Another structure of this formula, one from Alexandria in space group C2/m, lies 9 meV per atom below the crystal. That structure has a formation energy of 0.008 eV per atom and 11.3 Å³ per atom, and is listed with 6 atoms in its primitive cell. On its own mesh of k-points, that structure's gap is zero in r²SCAN."]}, "run_times": {"relaxation_and_ground_state": ["The learned potential PET-OMat, first guess at the structure, which DFT may not use (6 atoms): 7 s on 4 vCPUs (AMD EPYC).", "r²SCAN single point, 6 runs (6 atoms): from 7 s (648 k-points, light settings) to 30 s (1,344 k-points, spin-polarised) on 4 vCPUs (AMD EPYC), summing to 89 s.", "r²SCAN single point, 14 runs (12 atoms, spin-polarised): from 10 s (324 k-points, light settings) to 52 s (378 k-points, light settings) on 16 vCPUs (AMD EPYC), summing to 5.8 min.", "r²SCAN relaxation, 2 runs (spin-polarised): 13 s (6 atoms, 576 k-points, 5 steps) and 21 s (12 atoms, 324 k-points, 6 steps) on 16 vCPUs (AMD EPYC).", "r²SCAN single point, 7 runs (6 atoms, 648 k-points, spin-polarised, light settings): 35 s to 2.8 min each on 4 vCPUs (AMD EPYC), summing to 10 min.", "r²SCAN single point, 10 runs (spin-polarised, light settings): from 18 s to 5.5 min (both of those: 12 atoms, 324 k-points) on 16 vCPUs (AMD EPYC), summing to 16 min.", "r²SCAN single point with band energies (6 atoms, 1,344 k-points, bands at 492 k-points, spin-polarised): 39 s on 16 vCPUs (AMD EPYC).", "r²SCAN single point with density of states (6 atoms, 256 k-points, 2,048-point k-mesh for the density of states, spin-polarised): 11 s on 16 vCPUs (AMD EPYC).", "r²SCAN+SOC single point with density of states (6 atoms, 256 k-points, 2,048-point k-mesh for the density of states): 81 s on 16 vCPUs (AMD EPYC).", "Together these used 7.4 vCPU-hours."]}}